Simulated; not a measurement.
{"property": "energy of a planar fault", "host": "ZnS", "host_structure": "zinc-blende", "fault": "coherent twin boundary on (1 1 1)", "condition": "−2% of biaxial strain", "series": ["The coherent twin boundary on (1 1 1) in zinc-blende ZnS, by biaxial strain"], "definition": "The energy is the excess over the perfect crystal, for each unit of the fault's area. The twin is a rotated one, which keeps the crystal's polarity. The strain lies in the fault's plane, and the crystal is free along the normal.", "method": "r²SCAN, with plane waves and PAW, in a periodic cell of 44 atoms with no vacuum, and two boundaries in its 69 Å. The stacking defines the structure, so none was searched for. The atoms and the cell relaxed along the normal, keeping the threefold symmetry. The plane waves faded out smoothly about a cutoff of 360 eV, with Gaussian smearing of 0.01 eV, and energies are taken to zero width. It was relaxed on 7×7×1 k-points, and its energy is on 12×12×1. The DFT code's search for lower electronic states ran on each final structure, and included magnetic ones. HSE06, PBEsol and LDA repeated it as single points on r²SCAN's structures, at 300, 300 and 300 eV. The structures were scaled by 0.994 for PBEsol and 0.983 for LDA, which brings the pure host to that functional's own volume. HSE06 took the coarser mesh, and its energies add r²SCAN's change from that to the finer one. TASK gave band edges alone. There is no spin–orbit coupling, and no vibration or temperature. Neighbours are listed out to 2.85 Å, or to 1.22 times the nearest one's distance if that is more.", "known_errors": "Against measured intrinsic, I2 and single Shockley faults in 20 semiconductors, the median error was 10% (6 mJ/m²) in r²SCAN, 11% in HSE06, 18% in PBEsol and 29% in LDA. r²SCAN missed by a factor of 1.7 to 4.6 in ZnO, where it was low, and in GaN, InN, BeO, ZnS and ZnSe, where it was high. Other stackings' energies weren't checked. Cells half as long again moved 14 faults' energies by 1.2 mJ/m² (0.5%) on average, and at most by 9 (2.5%). The effect of strain or of carriers hasn't been checked against measurements.", "fault_energy_mJ_per_m2": {"r2SCAN": 3.1, "HSE06": 0.7, "PBEsol": 2.7, "LDA": 3.1}, "agreement": "A method is within 2 of zero, so the sign is unsure. They span 2.4, or 100% of their mean size.", "band_edges": {"about": "These are one-electron levels of the repeated cell, with no exciton. Each shift is from the perfect crystal's edge, aligned by the atoms' potentials midway between faults, and a narrowing over the gap means that the bands overlap. r²SCAN looked for the edges at the crystal's valleys and along lines of the plane's zone, and the other functionals took its best k-points, which are in the cell's first two reciprocal vectors. A share is a level's within 4 Å of a fault's middle, where 18% of the atoms lie. A level that the fault binds weakly or repels depends on the faults' spacing, and on the field that their steps of potential leave between them. A shift away from the gap comes from the repetition, and a lone fault has none. Against 12 measured falls of an exciton's energy at stacking faults, HSE06's narrowing had a median error of 23% (0.03 eV). It was within 15% for six of seven faults in 4H-SiC and 78% too large for the (4,1) fault, and 31 to 52% too small in GaN, ZnO and GaAs. Other boundaries' levels weren't checked. Cells half as long again moved five narrowings by 0.02 eV (14%) on average, and more than doubled 3C-SiC's, which is polar.", "HSE06": {"perfect_gap_eV": 3.41, "narrowing_eV": -0.002, "last_filled_level": {"shift_eV": 0.003, "share_near_a_fault": 0.21, "k_in_the_plane": [0.0, 0.0]}, "first_empty_level": {"shift_eV": 0.005, "share_near_a_fault": 0.17, "k_in_the_plane": [0.0, 0.0]}}, "r2SCAN": {"perfect_gap_eV": 2.741, "narrowing_eV": -0.003, "last_filled_level": {"shift_eV": 0.002, "share_near_a_fault": 0.2, "k_in_the_plane": [0.0, 0.0]}, "first_empty_level": {"shift_eV": 0.005, "share_near_a_fault": 0.17, "k_in_the_plane": [0.0, 0.0]}}, "TASK": {"perfect_gap_eV": 3.908, "narrowing_eV": -0.005, "last_filled_level": {"shift_eV": 0.002, "share_near_a_fault": 0.2, "k_in_the_plane": [0.0, 0.0]}, "first_empty_level": {"shift_eV": 0.006, "share_near_a_fault": 0.16, "k_in_the_plane": [0.0, 0.0]}}, "agreement_on_the_narrowing": "Every method is within 0.01 of zero."}, "rise_in_an_electron's_potential_energy_across_the_fault_towards_the_cation_face_eV": {"r2SCAN": 0.001, "HSE06": 0.005, "PBEsol": -0.002, "LDA": -0.007}, "at_the_fault_r2SCAN": {"energy_for_each_cell_of_the_plane_meV": 2.4, "area_of_that_cell_ang2": 12.08, "on_the_coarser_mesh_mJ_per_m2": 3.1, "expansion_along_the_normal_ang": 0.008, "layers_by_cubic_or_hexagonal_stacking": "ccccchcccccccccchccccc", "nearest_inequivalent_atoms": [{"element": "S", "height_ang": -5.15, "stacking": "cubic", "neighbours_ang": "3 Zn at 2.310, 1 Zn at 2.325", "bader_charge_e": -0.97}, {"element": "Zn", "height_ang": -4.32, "stacking": "cubic", "neighbours_ang": "3 S at 2.310, 1 S at 2.325", "bader_charge_e": 0.97}, {"element": "S", "height_ang": -1.99, "stacking": "cubic", "neighbours_ang": "3 Zn at 2.311, 1 Zn at 2.325", "bader_charge_e": -0.97}, {"element": "Zn", "height_ang": -1.16, "stacking": "hexagonal", "neighbours_ang": "3 S at 2.311, 1 S at 2.329", "bader_charge_e": 0.97}, {"element": "S", "height_ang": 1.16, "stacking": "hexagonal", "neighbours_ang": "3 Zn at 2.310, 1 Zn at 2.329", "bader_charge_e": -0.97}, {"element": "Zn", "height_ang": 1.99, "stacking": "cubic", "neighbours_ang": "3 S at 2.310, 1 S at 2.324", "bader_charge_e": 0.97}, {"element": "S", "height_ang": 4.32, "stacking": "cubic", "neighbours_ang": "3 Zn at 2.310, 1 Zn at 2.324", "bader_charge_e": -0.97}, {"element": "Zn", "height_ang": 5.14, "stacking": "cubic", "neighbours_ang": "3 S at 2.310, 1 S at 2.325", "bader_charge_e": 0.97}]}, "perfect_crystal_r2SCAN": {"space_group": "F-43m (216)", "unstrained_cell_to_which_the_indices_refer": {"a_ang": 5.39, "b_ang": 5.39, "c_ang": 5.39, "alpha": 90.0, "beta": 90.0, "gamma": 90.0}, "bulk_modulus_at_fixed_shape_and_sites_GPa": 79, "unstrained_gap_eV": 2.71, "stress_xx_yy_zz_GPa_tension_positive": [-3.4, -3.4, 0.0], "atoms": [{"element": "S", "neighbours_ang": "3 Zn at 2.310, 1 Zn at 2.325", "bader_charge_e": -0.97}, {"element": "Zn", "neighbours_ang": "3 S at 2.310, 1 S at 2.325", "bader_charge_e": 0.97}]}, "structure_r2SCAN": {"space_group": "P6_3mc (186)", "cell_ang": [[3.735, 0.0, 0.0], [1.868, 3.235, 0.0], [0.0, 0.0, 69.36]], "atoms_ang": ["Zn 0.000 0.000 -0.008", "S 0.000 0.000 2.317", "Zn 3.735 2.157 3.144", "S 3.735 2.157 5.470", "Zn 1.868 1.078 6.297", "S 1.868 1.078 8.622", "Zn 0.000 0.000 9.449", "S 0.000 0.000 11.774", "Zn 3.735 2.157 12.601", "S 3.735 2.157 14.926", "Zn 1.868 1.078 15.756", "S 1.868 1.078 18.084", "Zn 3.735 2.157 18.913", "S 3.735 2.157 21.237", "Zn 0.000 0.000 22.064", "S 0.000 0.000 24.389", "Zn 1.868 1.078 25.216", "S 1.868 1.078 27.541", "Zn 3.735 2.157 28.368", "S 3.735 2.157 30.693", "Zn 0.000 0.000 31.520", "S 0.000 0.000 33.845", "Zn 1.868 1.078 34.672", "S 1.868 1.078 36.998", "Zn 3.735 2.157 37.825", "S 3.735 2.157 40.150", "Zn 0.000 0.000 40.977", "S 0.000 0.000 43.302", "Zn 1.868 1.078 44.129", "S 1.868 1.078 46.454", "Zn 3.735 2.157 47.281", "S 3.735 2.157 49.606", "Zn 0.000 0.000 50.436", "S 0.000 0.000 52.765", "Zn 3.735 2.157 53.593", "S 3.735 2.157 55.917", "Zn 1.868 1.078 56.744", "S 1.868 1.078 59.069", "Zn 0.000 0.000 59.896", "S 0.000 0.000 62.221", "Zn 3.735 2.157 63.048", "S 3.735 2.157 65.373", "Zn 1.868 1.078 66.200", "S 1.868 1.078 68.526"]}, "run_times": ["r²SCAN relaxation of the perfect crystal, in the DFT code (2 atoms): 7 s on 8 vCPUs (AMD EPYC).", "r²SCAN relaxation of a fault, with single points of it and of the perfect crystal, in the DFT code (44 atoms): 576 s on 16 vCPUs (Intel Xeon).", "HSE06 single points on r²SCAN's structures, in the DFT code (44 atoms): 379 s on 16 vCPUs (AMD EPYC).", "PBEsol search for the perfect crystal's volume, in the DFT code (2 atoms): 4 s on 8 vCPUs (AMD EPYC).", "PBEsol single points on r²SCAN's structures, in the DFT code (44 atoms): 252 s on 16 vCPUs (Intel Xeon).", "LDA search for the perfect crystal's volume, in the DFT code (2 atoms): 4 s on 8 vCPUs (AMD EPYC).", "LDA single points on r²SCAN's structures, in the DFT code (44 atoms): 93 s on 16 vCPUs (Intel Xeon).", "TASK single points on r²SCAN's structures, in the DFT code (44 atoms): 265 s on 16 vCPUs (AMD EPYC)."]}